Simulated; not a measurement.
{"material": "amorphous SiO₂/largely crystalline HfO₂ with an oxide layer of 75% Pm and 25% Eu", "family": "dipole layers between amorphous silica and largely crystalline hafnia", "design": {"dopant": "Eu", "codopant": "Pm", "share": 75}, "added_cations_1e14_per_cm2": {"Eu": 1.81, "Pm": 5.44}, "method": "Learned potentials made this structure. NEP89 quenched the two films, and PET-MAD relaxed them, and then, with every mass set to 25 u, melted the middle of the stack at 5000 K, held it at 3200 K for 4.5 ps, cooled it to 1400 K in 9 ps and then to 100 K, and relaxed it. r²SCAN in VASP at 420 eV (PAW, Γ point, dipole correction) then relaxed it for up to 12 steps, towards 0.12 eV/Å. Atoms tagged 0 stayed where the potentials put them, and those tagged 2 moved as one body. A threshold shift is the vacuum step of a blank, which is the same stack with a layer of HfO₂, less this stack's. The learned potential is poor for open 4f shells, so it melted Y in place of Eu, and only the DFT relaxation tells the two apart. There Eu is trivalent, with its 4f electrons held in the core, so their levels are left out of the gap. The learned potential is poor for open 4f shells, so it melted La in place of Pm, and only the DFT relaxation tells the two apart. There Pm is trivalent, with its 4f electrons held in the core, so their levels are left out of the gap. Our DFT code has no PAW file of Eu, Gd or Yb with 4f in the core, so VASP calculated these cells. The undoped ones are our DFT code's.", "check_against_measurements": "This method missed its check: for six elements, differences between mean shifts were 0.32 V off, where 0.25 was allowed and predicting no change gives 0.44. That supports a large change's direction, and not its size. The other quantities are unchecked. No measured shift was compared for Eu. No measured shift was compared for Pm.", "limits": "There is no silicon channel, gate metal or fixed charge, and the layer was put at the interface by hand. The potentials have no explicit long-range electrostatics. PET-MAD's energies favour large dipoles more than r²SCAN's do, so it probably exaggerates differences between layers. The slab's free faces can set its gap. The melt's height is fixed by an assumed volume for each oxide, which the added thickness mostly repeats.", "note": "This is one small glass. Its step scatters from glass to glass by 0.6 to 1.2 V, depending on the layer, so only the mean of many is a prediction. A state's shares are of its weight inside VASP's PAW spheres, and another division would give other shares.", "caution": "Some of these results are doubtful; see the notes after them.", "zero_of_the_shifts": "The blank only adds HfO₂ to HfO₂, which should shift nothing, yet its vacuum step lies 0.26 ± 0.05 V from that of the stack with no layer, for an unknown cause. So the zero of these shifts is unsure by about that much, and those from the blank were mostly more negative than the measured ones.", "threshold_shift_of_all_cells_V": {"mean": -0.5, "standard_error": 0.063, "cells": 128, "mean_from_the_stack_with_no_layer": -0.236}, "r2SCAN": {"vacuum_step_hafnia_less_silica_eV": -1.222, "slab_gap_eV": 4.358, "highest_filled_state_shares": {"O": 0.92, "Si": 0.0, "Hf": 0.06, "Pm": 0.02, "Eu": 0.0}, "lowest_empty_state_shares": {"O": 0.14, "Si": 0.0, "Hf": 0.85, "Pm": 0.0, "Eu": 0.0}, "threshold_shift_V": -0.323, "largest_force_left_eV_per_angstrom": 0.115, "dopants": {"Eu": {"effective_coordination_number": 4.81, "oxygen_bond_angstrom": 2.296, "share_of_its_oxygens_on_Si": 1.0, "share_of_its_oxygens_on_Hf": 0.18}, "Pm": {"effective_coordination_number": 6.29, "oxygen_bond_angstrom": 2.428, "share_of_its_oxygens_on_Si": 0.34, "share_of_its_oxygens_on_Hf": 0.69}}, "Si_O_Si_bridges": 42, "oxygens_on_one_Si": 12, "O_O_bonds": 0}, "structure_from_the_learned_potentials": {"cell_angstrom": [10.5, 10.5, 29.0], "elements": "O Si Si Si O O O Si O O O O O O O Si O O Si Si O O Si O O Si O O Si O Si O Si O Si O O O Si O O O O O Si Si O O O Si O O O O Si O O Si O O O O O Si O Si O Si Si Si O O O O O Hf O Hf O O Hf Hf Hf Hf Hf O O O Hf O O O O Hf O Hf O O O O O O O O O O O O O Hf O Hf Hf O Hf Hf O O O O Hf Hf O O O Hf O O Hf O Hf Hf Hf O O O Hf O O O O Hf O O Pm O O O O O Pm O Pm O O O O Pm O Pm Eu O Eu Pm", "tags": "11101010011010101100010010001110100001111110111101101010100001010011101011112111111121212122222122121222122212212221111121112221112222112212212111111111111111111111", "positions_angstrom": [[9.386, 8.59, 12.781], [5.869, 9.388, 10.04], [2.241, 7.461, 12.955], [6.634, 8.382, 7.271], [4.336, 9.127, 9.747], [3.826, 2.789, 8.586], [9.557, 0.2, 11.206], [9.465, 2.589, 8.039], [0.504, 2.255, 7.575], [1.299, 8.836, 9.716], [1.785, 6.284, 9.417], [0.215, 10.23, 7.532], [4.464, 5.937, 9.839], [9.564, 5.928, 5.851], [5.196, 10.225, 13.496], [0.152, 10.073, 5.897], [0.408, 2.22, 12.034], [1.404, 1.051, 16.588], [8.408, 1.641, 5.602], [4.251, 2.934, 7.046], [5.741, 6.997, 7.273], [6.09, 0.362, 10.829], [5.97, 5.375, 7.194], [7.142, 5.053, 6.13], [2.738, 4.123, 10.603], [5.689, 0.572, 5.864], [8.088, 7.968, 6.728], [10.138, 7.206, 8.162], [10.337, 1.524, 10.694], [6.88, 4.445, 13.452], [5.767, 4.979, 10.079], [8.391, 1.663, 7.237], [3.809, 2.902, 10.219], [6.766, 9.087, 8.713], [2.854, 0.858, 5.91], [1.548, 0.157, 5.238], [4.211, 0.313, 5.194], [1.119, 1.004, 9.775], [0.611, 7.447, 9.437], [6.703, 5.689, 11.208], [5.255, 3.574, 10.689], [8.947, 5.961, 12.708], [3.46, 1.568, 10.95], [4.683, 4.481, 6.747], [9.201, 10.182, 12.697], [2.938, 5.704, 10.343], [8.125, 9.1, 15.461], [9.421, 2.378, 9.669], [3.076, 2.492, 5.985], [6.069, 4.06, 14.859], [10.128, 7.065, 10.699], [6.43, 4.784, 8.63], [7.662, 0.067, 13.033], [9.149, 4.119, 7.642], [7.373, 5.79, 12.682], [2.651, 0.53, 7.52], [0.771, 6.851, 13.118], [9.586, 7.378, 6.628], [9.504, 0.503, 5.203], [8.792, 3.213, 5.203], [6.974, 1.133, 5.013], [6.349, 8.638, 11.477], [6.045, 9.573, 6.358], [6.252, 10.096, 12.296], [5.433, 1.809, 6.901], [8.686, 4.574, 6.148], [10.156, 0.435, 13.803], [0.692, 1.778, 13.618], [9.938, 7.159, 12.27], [1.196, 0.878, 8.154], [10.357, 0.027, 18.69], [10.424, 8.464, 5.731], [10.098, 2.67, 18.333], [1.378, 2.534, 20.32], [1.571, 5.115, 19.673], [8.444, 6.369, 18.377], [10.144, 1.181, 22.172], [3.139, 3.871, 19.906], [4.983, 7.706, 20.258], [1.416, 8.125, 16.191], [4.845, 1.164, 18.607], [10.294, 4.071, 19.803], [9.992, 8.924, 19.885], [6.634, 8.987, 19.681], [6.644, 4.96, 23.56], [5.731, 5.529, 15.538], [4.896, 8.912, 23.925], [4.816, 2.45, 20.318], [4.896, 7.544, 22.454], [4.797, 4.92, 19.645], [3.14, 3.71, 21.974], [6.644, 6.428, 22.166], [10.148, 3.709, 21.977], [10.144, 4.958, 23.563], [3.142, 1.18, 22.169], [8.323, 1.214, 18.72], [4.891, 3.663, 23.925], [1.397, 8.909, 23.926], [6.634, 6.961, 13.545], [10.143, 6.428, 22.17], [4.469, 0.956, 16.521], [1.396, 3.662, 23.937], [1.393, 0.851, 23.987], [8.394, 0.855, 23.986], [3.119, 2.655, 18.242], [8.39, 6.107, 23.984], [6.651, 3.707, 21.977], [4.895, 0.853, 23.979], [10.188, 5.237, 17.928], [4.895, 2.294, 22.453], [6.652, 8.957, 21.971], [1.369, 1.379, 18.526], [1.394, 7.543, 22.451], [1.393, 6.105, 23.984], [8.395, 7.546, 22.452], [1.389, 6.636, 17.57], [8.536, 5.046, 20.0], [8.404, 6.186, 16.242], [4.975, 10.166, 19.949], [1.352, 8.175, 20.342], [10.144, 10.206, 23.557], [3.282, 8.851, 19.882], [6.636, 10.46, 18.109], [6.582, 2.386, 18.448], [3.146, 6.429, 22.17], [6.646, 10.209, 23.556], [10.146, 8.958, 21.97], [8.374, 2.524, 20.317], [6.682, 3.897, 19.795], [8.364, 7.67, 20.235], [1.393, 2.296, 22.461], [8.396, 2.298, 22.458], [3.143, 10.205, 23.556], [8.399, 3.663, 23.935], [2.801, 0.053, 18.911], [6.887, 7.722, 17.987], [3.143, 4.958, 23.561], [6.648, 1.18, 22.166], [6.915, 5.016, 18.131], [4.896, 6.105, 23.987], [8.398, 8.912, 23.927], [7.042, 7.489, 15.573], [3.143, 8.957, 21.969], [5.264, 8.402, 15.887], [3.409, 9.556, 15.117], [10.024, 7.861, 18.158], [2.583, 5.268, 16.799], [3.193, 7.178, 14.23], [4.556, 3.738, 14.317], [2.325, 9.028, 12.694], [2.778, 2.852, 15.761], [8.694, 1.191, 16.69], [6.668, 0.499, 15.659], [0.288, 2.978, 14.639], [3.003, 7.575, 18.353], [6.945, 2.97, 15.58], [8.288, 10.182, 20.047], [10.233, 9.686, 16.301], [2.19, 1.322, 13.96], [4.852, 6.273, 17.751], [4.612, 5.864, 13.477], [3.004, 6.458, 11.842], [2.757, 10.052, 10.77], [9.204, 3.644, 16.257]]}, "structure_after_r2SCAN": {"cell_angstrom": [10.5, 10.5, 29.0], "elements": "O Si Si Si O O O Si O O O O O O O Si O O Si Si O O Si O O Si O O Si O Si O Si O Si O O O Si O O O O O Si Si O O O Si O O O O Si O O Si O O O O O Si O Si O Si Si Si O O O O O Hf O Hf O O Hf Hf Hf Hf Hf O O O Hf O O O O Hf O Hf O O O O O O O O O O O O O Hf O Hf Hf O Hf Hf O O O O Hf Hf O O O Hf O O Hf O Hf Hf Hf O O O Hf O O O O Hf O O Pm O O O O O Pm O Pm O O O O Pm O Pm Eu O Eu Pm", "tags": "11101010011010101100010010001110100001111110111101101010100001010011101011112111111121212122222122121222122212212221111121112221112222112212212111111111111111111111", "positions_angstrom": [[9.412, 8.272, 12.542], [5.828, 9.229, 10.05], [2.239, 7.064, 13.021], [6.634, 8.382, 7.271], [4.274, 8.98, 9.842], [3.826, 2.789, 8.586], [9.429, 0.026, 11.087], [9.465, 2.589, 8.039], [0.504, 2.255, 7.575], [1.2, 8.641, 10.023], [1.824, 6.212, 9.22], [0.215, 10.23, 7.532], [4.428, 5.827, 9.773], [9.564, 5.928, 5.851], [5.26, 9.668, 13.576], [0.152, 10.073, 5.897], [0.234, 2.03, 12.024], [1.572, 0.088, 16.188], [8.408, 1.641, 5.602], [4.251, 2.934, 7.046], [5.741, 6.997, 7.273], [6.003, 0.128, 10.983], [5.97, 5.375, 7.194], [7.142, 5.053, 6.13], [2.648, 4.028, 10.545], [5.689, 0.572, 5.864], [8.088, 7.968, 6.728], [10.138, 7.206, 8.162], [10.236, 1.363, 10.642], [6.879, 3.959, 13.238], [5.724, 4.887, 10.049], [8.391, 1.663, 7.237], [3.738, 2.82, 10.203], [6.766, 9.087, 8.713], [2.854, 0.858, 5.91], [1.548, 0.157, 5.238], [4.211, 0.313, 5.194], [1.065, 0.89, 9.774], [0.595, 7.287, 9.465], [6.745, 5.477, 11.134], [5.15, 3.533, 10.745], [8.907, 5.647, 12.693], [3.428, 1.465, 10.883], [4.683, 4.481, 6.747], [9.203, 9.856, 12.542], [2.886, 5.606, 10.228], [8.126, 8.395, 15.303], [9.379, 2.306, 9.648], [3.076, 2.492, 5.985], [6.156, 3.398, 14.645], [10.174, 6.584, 10.631], [6.43, 4.784, 8.63], [7.689, -0.32, 13.045], [9.149, 4.119, 7.642], [7.346, 5.402, 12.626], [2.651, 0.53, 7.52], [0.732, 6.514, 13.11], [9.586, 7.378, 6.628], [9.504, 0.503, 5.203], [8.792, 3.213, 5.203], [6.974, 1.133, 5.013], [6.424, 8.352, 11.37], [6.045, 9.573, 6.358], [6.266, 9.7, 12.332], [5.433, 1.809, 6.901], [8.686, 4.574, 6.148], [10.218, 0.029, 13.64], [0.71, 1.393, 13.478], [9.935, 6.784, 12.19], [1.196, 0.878, 8.154], [10.435, -0.838, 18.307], [10.424, 8.464, 5.731], [10.211, 1.811, 17.991], [1.457, 1.605, 19.958], [1.63, 4.21, 19.409], [8.519, 5.503, 18.077], [10.208, 0.276, 21.795], [3.184, 2.984, 19.554], [5.039, 6.82, 19.876], [1.458, 7.416, 15.95], [4.928, 0.298, 18.307], [10.373, 3.181, 19.476], [10.064, 8.052, 19.508], [6.7, 8.136, 19.364], [6.708, 4.055, 23.184], [5.742, 4.808, 15.397], [4.96, 8.007, 23.548], [4.871, 1.562, 19.962], [4.96, 6.639, 22.078], [4.84, 4.018, 19.288], [3.204, 2.804, 21.598], [6.708, 5.523, 21.789], [10.212, 2.804, 21.601], [10.208, 4.053, 23.186], [3.206, 0.275, 21.792], [8.416, 0.341, 18.4], [4.955, 2.758, 23.548], [1.461, 8.004, 23.55], [6.483, 6.451, 13.507], [10.207, 5.523, 21.793], [4.566, 0.218, 16.261], [1.46, 2.757, 23.56], [1.457, -0.054, 23.61], [8.458, -0.05, 23.609], [3.141, 1.803, 17.881], [8.454, 5.202, 23.607], [6.715, 2.802, 21.6], [4.959, -0.052, 23.602], [10.266, 4.405, 17.63], [4.959, 1.389, 22.077], [6.716, 8.052, 21.594], [1.462, 0.503, 18.118], [1.458, 6.638, 22.075], [1.457, 5.2, 23.607], [8.459, 6.64, 22.076], [1.452, 5.837, 17.188], [8.606, 4.137, 19.661], [8.408, 5.393, 15.972], [5.033, 9.278, 19.621], [1.415, 7.305, 19.971], [10.208, 9.3, 23.181], [3.343, 7.979, 19.526], [6.712, 9.627, 17.819], [6.665, 1.533, 18.096], [3.21, 5.524, 21.793], [6.71, 9.304, 23.18], [10.21, 8.053, 21.594], [8.453, 1.633, 19.965], [6.74, 3.028, 19.439], [8.452, 6.787, 19.895], [1.457, 1.391, 22.084], [8.46, 1.393, 22.082], [3.207, 9.3, 23.179], [8.463, 2.758, 23.559], [2.886, -0.837, 18.52], [6.942, 6.857, 17.729], [3.207, 4.052, 23.184], [6.712, 0.274, 21.79], [6.962, 4.188, 17.835], [4.96, 5.2, 23.61], [8.462, 8.007, 23.551], [7.027, 6.808, 15.513], [3.207, 8.052, 21.593], [5.232, 7.624, 15.916], [3.463, 8.805, 15.235], [10.049, 7.023, 17.786], [2.648, 4.435, 16.471], [3.222, 6.515, 14.18], [4.64, 2.98, 14.167], [2.388, 8.652, 13.004], [2.917, 2.097, 15.495], [8.786, 0.429, 16.392], [6.751, -0.168, 15.465], [0.446, 2.456, 14.676], [3.049, 6.694, 18.021], [7.092, 2.273, 15.245], [8.38, 9.292, 19.695], [10.265, 8.942, 15.976], [2.246, 0.982, 13.526], [4.912, 5.465, 17.528], [4.52, 5.12, 13.254], [2.926, 6.295, 11.726], [2.733, 9.908, 11.073], [9.228, 2.863, 16.074]]}, "notes_on_the_results": {"known_limit": "Where our DFT code holds a lanthanide's 4f shell in the core, it uses pslibrary's PAW files with an added f projector. That projector was set by agreement with VASP, so a repeat in VASP isn't wholly independent. "}, "run_times": ["melt and quench of 2 cells with the learned potential PET-MAD, 64 runs (164 atoms): 1,916 to 7,999 s each on 4 vCPUs (AMD EPYC, Intel Xeon).", "r²SCAN relaxation in VASP, 128 runs (164 atoms): 861 to 7,116 s each on 16 vCPUs (AMD EPYC, Intel Xeon).", "HSE06 single point in VASP, 4 runs (164 atoms): 1,146 to 2,007 s each on 16 vCPUs (AMD EPYC)."]}